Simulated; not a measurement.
{"formula": "AgScP2Se6", "space_group": "P-31c", "property": "point defect", "of": {"defect": "interstitial H"}, "method": {"name": "r²SCAN+rVV10 supercell at one k-point, searched from several starting structures in PBEsol, corrected for its size, and set against HSE06's band edges", "program": "VASP 6.6.1, with our DFT code for the band edges and the permittivity, and pydefect 0.10.1 for the correction", "known_error": "Hydrogen's levels were 0.07 eV from measured ones on average in eight semiconductors; formation energies were 0.5 eV off for Schottky and Frenkel pairs, nearly all in halides, and a like calculation of neutral oxygen vacancies was 0.8 eV off."}, "notes": ["Charges from +1 to −1 were calculated, in a supercell of 60 atoms whose images lie 11.2 Å apart. There, at one mean-value k-point, away from Γ, VASP relaxed 13 defect structures with PBEsol, and then, with r²SCAN+rVV10, the best at each charge that the defect held. A relaxation stops, often at its first step in the second functional, once it is predicted to gain under 4 meV more in the first or 8 meV in the second, and that gain is counted. One that runs out of steps may have up to 50 meV left. The size correction (after Kumagai and Oba) uses a static permittivity of 6.2 to 14.7 by axis.", "H₂ is taken as no richer than at 1000 K and 1 bar, and all else is at 0 K.", "Only its likeliest places were calculated, so a lower one may have been missed. Only the nearest neighbours are listed, so longer bonds may be left out.", "The remaining notes are on the crystal's structure and ground state.", "r²SCAN+rVV10 puts Cu's and Ag's filled d levels too high, so such a compound's gap is typically 0.6 to 1.1 eV too narrow, and can close."], "structure": {"cell": {"a": 6.465, "c": 13.42}, "sites": [["Ag", "2c", "1/3", "2/3", 0.25], ["Sc", "2a", 0, 0, 0.25], ["P", "4f", "1/3", "2/3", 0.6668], ["Se", "12i", 0.0212, 0.3308, 0.6194]], "relaxed_in": "r²SCAN+rVV10", "starting_structure": "a calculated one from the Materials Project"}, "values": {"host_band_gap_eV": 2.39, "stable_charges": [1, -1], "transition_levels": [{"charges": "+1/-1", "above_valence_band_eV": 1.01, "below_conduction_band_eV": 1.38}], "formation_energy_with_fermi_level_at_valence_band_top_eV": {"+1": 0.58, "0": 2.32, "-1": 2.6}, "formation_energy_with_fermi_level_in_mid_gap_eV": 1.41, "growth_for_these_energies": {"favours_the_defect": "most", "chemical_potentials_from_elements_at_0_K_eV": {"H": -0.71}, "in_equilibrium_with": ["H₂ gas at 1000 K and 1 bar"]}}, "ground_state": {"method": "r²SCAN+rVV10", "program": "our DFT code", "energy_above_hull_meV_per_atom": 0, "magnetic_order": "none"}, "notes_on_the_results": {"notes": ["Aligned by the mean electrostatic potential, HSE06's valence-band top lies 0.34 eV below r²SCAN+rVV10's, and its conduction-band bottom 0.32 eV above r²SCAN+rVV10's, whose gap is 1.73 eV with the supercell's settings. Unless it is said below, a deep level stays put while those edges move, so its depth changes by that edge's shift.", "The level (+1/−1) takes more than one electron at once (negative U), and there the charge 0 lies 0.72 eV higher.", "At a charge of +1, it has 1 Se at 1.51 Å. At a charge of −1, it has 1 P at 1.41 Å."]}, "run_times": {"this_property": ["Our DFT code, r²SCAN single point, 2 runs (20 atoms): 22 s (32 k-points) and 36 s (108 k-points) on 4 vCPUs (AMD EPYC).", "Our DFT code, r²SCAN single point with band energies, 3 runs (20 atoms, 32 k-points): from 12 s (bands at 40 k-points) to 18 s (bands at 45 k-points) on 16 vCPUs (AMD EPYC), summing to 43 s.", "Our DFT code, r²SCAN single point with band energies (20 atoms, 48 k-points, bands at 4 k-points): 37 s on 4 vCPUs (AMD EPYC).", "Our DFT code, HSE06 single point with band energies (20 atoms, 32 k-points, bands at 3 k-points): 3.2 min on 16 vCPUs (AMD EPYC).", "Our DFT code, r²SCAN DFPT Γ-point phonons, permittivity and Born charges with their ground state (20 atoms, 48 k-points, further k-points of its own for the field's response): 2.1 min on 16 vCPUs (AMD EPYC).", "pydefect, finite-size charge corrections, 13 runs: 2 to 3 s each on 4 vCPUs, summing to 30 s.", "Its runs, timed or not, include those on the perfect crystal, and any on an element, but not those behind its hull of competing phases."]}}